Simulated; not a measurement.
{"formula": "P", "space_group": "R-3m", "property": "lattice thermal conductivity", "of": {"temperature_K": 600}, "method": {"name": "the phonons' Boltzmann equation with three-phonon, four-phonon and isotope scattering but none by electrons, and wave-like tunnelling between branches, on forces from r²SCAN+rVV10", "program": "The DFT code, phono3py 4.13 and FourPhonon 1.3, with our own scripts for the force constants", "known_error": "In our test on six metals, against the lattice's part in published calculations that have the electrons' scattering, three came within 15% and three were about 2 to 4 times too high, and four carbides and nitrides that we checked for their high values were 4 to 9 times too high."}, "notes": ["The conductivity is a mean over directions, for the perfect lattice as it is at 0 K, whether or not that survives to this temperature.", "The force constants were fitted to the forces in 86 randomly displaced supercells.", "Across weak bonds the value is the least sure: in three layered crystals, other random supercells moved it by 11 to 24%, and the ratio of the best direction to the worst by up to 37%.", "The strongest bonds set the cubic forces' share, which says little of a loosely held atom.", "The carriers' medians are weighted by the heat that each mode carries, and that of the free path needn't be the product of the other two. These medians follow whichever modes still carry the heat, so more scattering can raise them.", "The carriers' speed along a direction is only its part that way, and the figures that name no direction are of the mean.", "Branches are counted from the lowest at each wavevector.", "The phonons' mesh has 11,907 wavevectors, and a listed mode's share of the heat is that of all its equivalent wavevectors together. The modes nearest Γ also stand for the longer waves that the mesh misses, so their shares, and those of the lowest frequencies, depend on the mesh.", "Tunnelling between branches is in the conductivity, and is left out of the shares of the heat and of the medians.", "The grains' walls are taken to scatter every phonon. The values by axis within one grain have the bulk crystal's tunnelling.", "The heat capacity and the diffusivity too are the vibrations' alone.", "The supercells' electrons are smeared by 0.2 eV, which weakens any anomaly that comes from the Fermi surface.", "Wavevectors q are in the reciprocal axes of the conventional cell."], "structure": {"cell": {"a": 3.461, "c": 9.131}, "sites": [["P", "6c", 0, 0, 0.2292]], "relaxed_in": "r²SCAN+rVV10", "starting_structure": "a calculated one from the Materials Project"}, "values": {"conductivity_W_per_m_K": 11, "conductivity_by_axis_W_per_m_K": {"a": 15, "b": 15, "c": 4.8}, "isotopically_pure_conductivity_W_per_m_K": 11, "conductivity_in_100_nm_grains_W_per_m_K": 9.7, "conductivity_by_axis_within_one_100_nm_grain_W_per_m_K": {"a": 13, "b": 13, "c": 3.7}, "frequency_below_which_heat_is_carried_in_100_nm_grains_cm-1": {"50%": 153, "90%": 300}, "percent_of_heat_by_the_lowest_three_branches_in_100_nm_grains": 89, "lattice_thermal_diffusivity_mm2_per_s": 4.5, "isochoric_heat_capacity_MJ_per_m3_K": 2.53, "heat_carriers": {"median_free_path_nm": 12, "median_speed_km_per_s": 3.5, "median_lifetime_ps": 3.0, "percent_of_heat_capacity_that_carries_half_the_heat": 6.7}, "heat_carriers_along_the_best_direction": {"median_speed_km_per_s": 2.9, "median_lifetime_ps": 2.9, "percent_of_heat_capacity_that_carries_half_the_heat": 4.6}, "heat_carriers_along_the_worst_direction": {"median_speed_km_per_s": 2.3, "median_lifetime_ps": 4.3, "percent_of_heat_capacity_that_carries_half_the_heat": 1.3}, "frequency_below_which_heat_is_carried_cm-1": {"50%": 145, "90%": 243}, "percent_of_heat_by_frequency_cm-1": {"0 to 50": 8, "50 to 100": 17, "100 to 150": 28, "150 to 200": 24, "200 to 250": 13, "250 to 300": 1, "300 to 350": 5, "over 350": 4}, "percent_of_heat_by_branch": {"1": 27, "2": 35, "3": 29, "4": 3, "5": 3, "6": 4}, "modes_that_carry_the_most_heat": [{"branch": 3, "at": "q = (1/21, 0, 0)", "equivalent_wavevectors": 6, "frequency_cm-1": 42, "speed_km_per_s": 8.2, "lifetime_ps": 12, "percent_of_heat": 1.0}, {"branch": 3, "at": "q = (1/21, 0, 1/9)", "equivalent_wavevectors": 6, "frequency_cm-1": 44, "speed_km_per_s": 6.8, "lifetime_ps": 22, "percent_of_heat": 1.0}, {"branch": 2, "at": "q = (1/21, 0, 0)", "equivalent_wavevectors": 6, "frequency_cm-1": 26, "speed_km_per_s": 5.1, "lifetime_ps": 25, "percent_of_heat": 0.8}, {"branch": 1, "at": "q = (0, 0, 1/9)", "equivalent_wavevectors": 2, "frequency_cm-1": 18, "speed_km_per_s": 4.3, "lifetime_ps": 110, "percent_of_heat": 0.7}, {"branch": 3, "at": "q = (0, 1/21, 1/9)", "equivalent_wavevectors": 6, "frequency_cm-1": 55, "speed_km_per_s": 8.2, "lifetime_ps": 8.2, "percent_of_heat": 0.6}, {"branch": 3, "at": "q = (1/21, 1/21, 1/9)", "equivalent_wavevectors": 12, "frequency_cm-1": 78, "speed_km_per_s": 7.8, "lifetime_ps": 4.5, "percent_of_heat": 0.5}, {"branch": 3, "at": "q = (1/21, 0, 2/9)", "equivalent_wavevectors": 6, "frequency_cm-1": 59, "speed_km_per_s": 6.3, "lifetime_ps": 13, "percent_of_heat": 0.4}, {"branch": 1, "at": "q = (1/21, 1/21, 1/9)", "equivalent_wavevectors": 12, "frequency_cm-1": 40, "speed_km_per_s": 4.5, "lifetime_ps": 12, "percent_of_heat": 0.4}], "heat_capacity_weighted_anharmonic_linewidth_percent_of_frequency": 1.9, "cubic_forces_at_classical_thermal_displacements_percent_of_harmonic": 22, "four_phonon_percent_of_heat_carrying_phonons_scattering": 13, "tunnelling_percent_of_conductivity": 1}, "ground_state": {"method": "r²SCAN+rVV10", "program": "dft", "energy_above_hull_meV_per_atom": 59, "magnetic_order": "none"}, "notes_on_the_results": {"notes": ["In r²SCAN+rVV10 the crystal has no gap, or one of under 0.1 eV. Heat that electrons carry, which is most of a good metal's, is left out, and so is their scattering of phonons. In our test, InAs, InSb and black phosphorus, whose calculated gaps are under 0.1 eV, came within 13% of their measured conductivities. Cu, TiC and θ-TaN came within 15% of the lattice's part in published calculations that have that scattering, but W was 4 times as high. Al was about 2 to 3.5 times as high as published even without it. TiN, HfN, TaC and NbC, which were checked for their high values, were 4 to 9 times as high as published lattice parts.", "The conductivity would be 22% higher without four-phonon scattering, and 10% lower in the relaxation-time approximation.", "Our own correction for the longest sound waves, which phono3py's mesh samples poorly, gives 3% of the conductivity.", "By the fitted force constants, the lowest optical mode at Γ is 276 cm⁻¹, moving the atoms mostly perpendicular to c; and the lowest mode of the waves that double the cell, at q = (0, 0, 3/2), is 152 cm⁻¹, moving the atoms mostly perpendicular to c.", "A separate calculation of its harmonic spectrum, by frozen waves, found no imaginary mode at its own wavevectors.", "The remaining notes are on the crystal's structure and ground state.", "The crystal lies 59 meV per atom above another structure of this formula, in space group P2/c."]}, "run_times": {"this_property": ["Drawing of randomly displaced supercells: 1 s on 4 vCPUs (AMD EPYC).", "r²SCAN+rVV10 single point, 90 runs: from 4 s (16 atoms, 56 k-points) to 24 s (30 atoms, 120 k-points) on 16 vCPUs (AMD EPYC), summing to 13 min.", "phono3py and FourPhonon, phonon Boltzmann transport with three-phonon scattering and randomly sampled four-phonon processes, after a fit of force constants to given forces (2 atoms, 11,907 three-phonon q-points): 8.7 min on 16 vCPUs (Intel Xeon).", "Together these used 5.7 vCPU-hours."]}}